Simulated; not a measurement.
{"formula": "Cu2GaAlSe4", "space_group": "I-42m", "property": "Raman spectrum", "method": {"name": "harmonic modes at Γ, from force constants, Born charges and Raman tensors by perturbation theory in r²SCAN, with Placzek's formula for a powder's areas at 532 nm and 300 K, off resonance", "program": "The DFT code, with our own scripts for the modes, their symmetries and their areas", "known_error": "In our tests on 40 insulators, half of 110 measured Raman lines were met within 1.4%, and nine in ten within 7%."}, "notes": ["Strongest means of largest area. Widths aren't calculated, and a narrow line may stand taller.", "Only a few kinds of bond are examined in naming a mode's motion, so it may also stretch others.", "Copper's filled 3d levels lie too high in r²SCAN, which often makes the gap far too narrow, so the electrons' response may be several times too large.", "Stability away from Γ wasn't calculated.", "The remaining notes are on the crystal's structure and ground state.", "r²SCAN puts Cu's and Ag's filled d levels too high, so such a compound's gap is typically 0.6 to 1.1 eV too narrow, and can close."], "caution": "Some of these results are doubtful; see the notes after them.", "structure": {"cell": {"a": 5.542, "c": 11.294}, "sites": [["Cu", "4d", 0, 0.5, 0.25], ["Ga", "2a", 0, 0, 0], ["Al", "2b", 0, 0, 0.5], ["Se", "8i", 0.2481, 0.2481, 0.3728]], "relaxed_in": "r²SCAN", "starting_structure": "a calculated one from the Alexandria database"}, "values": {"lines_allowed_by_symmetry": 14, "strongest_line_cm-1": null, "strongest_line_percent_of_area": null, "strongest_line_efficiency_1e-9_per_cm_per_sr": null, "total_efficiency_1e-9_per_cm_per_sr": null, "lines": [{"frequency_cm-1": 70, "symmetry": "E", "area_percent_of_strongest": null, "kinetic_energy_and_motion": "Se 42%, Cu 34%, Ga 20%"}, {"frequency_cm-1": 72, "symmetry": "B1", "area_percent_of_strongest": null, "kinetic_energy_and_motion": "Cu 73%, Se 27%"}, {"frequency_cm-1": 97, "symmetry": "E", "area_percent_of_strongest": null, "kinetic_energy_and_motion": "Cu 56%, Se 36%"}, {"frequency_cm-1": 106, "symmetry": "B2", "area_percent_of_strongest": null, "kinetic_energy_and_motion": "Se 50%, Ga 35%"}, {"frequency_cm-1": 156, "symmetry": "B2", "area_percent_of_strongest": null, "kinetic_energy_and_motion": "Cu 75%, Se 21%; stretches Cu–Se"}, {"frequency_cm-1": 173, "symmetry": "E", "area_percent_of_strongest": null, "kinetic_energy_and_motion": "Cu 44%, Se 40%; stretches Cu–Se"}, {"frequency_cm-1": 190, "symmetry": "A1", "area_percent_of_strongest": null, "kinetic_energy_and_motion": "Se 100%"}, {"frequency_cm-1": 191, "symmetry": "E", "area_percent_of_strongest": null, "kinetic_energy_and_motion": "Se 58%, Cu 42%; stretches Cu–Se"}, {"frequency_cm-1": 201, "symmetry": "A1", "area_percent_of_strongest": null, "kinetic_energy_and_motion": "Se 100%"}, {"frequency_cm-1": 217, "symmetry": "B1", "area_percent_of_strongest": null, "kinetic_energy_and_motion": "Se 73%, Cu 27%; stretches Cu–Se"}, {"frequency_cm-1": 228, "symmetry": "E", "area_percent_of_strongest": null, "kinetic_energy_and_motion": "Ga 50%, Se 50%"}, {"frequency_cm-1": 244, "symmetry": "B2", "area_percent_of_strongest": null, "kinetic_energy_and_motion": "Se 53%, Ga 47%"}, {"frequency_cm-1": 332, "symmetry": "E", "area_percent_of_strongest": null, "kinetic_energy_and_motion": "Al 82%, Se 17%; stretches Al–Se"}, {"frequency_cm-1": 365, "symmetry": "B2", "area_percent_of_strongest": null, "kinetic_energy_and_motion": "Al 79%, Se 17%; stretches Al–Se"}], "optical_modes_by_where_symmetry_allows_them": {"Raman": "2A1 + 2B1", "Raman and infrared": "4B2 + 6E", "neither Raman nor infrared": "A2"}, "mean_electronic_permittivity": 8.22}, "measured": ["Measured on CuAl0.5Ga0.5Se2 (alloy, I-42d): electronic permittivity 5.44 (single crystal, along c, from reflectivity at 3000-4000 cm-1, infrared reflectivity).", "Measured on CuAl0.5Ga0.5Se2 (alloy, I-42d): electronic permittivity 6.48 (single crystal, in the basal plane, from reflectivity at 3000-4000 cm-1, infrared reflectivity)."], "ground_state": {"method": "r²SCAN", "program": "dft", "energy_above_hull_meV_per_atom": 13, "magnetic_order": "none"}, "notes_on_the_results": {"notes": ["In r²SCAN the least direct gap is only 0.62 eV, under our limit of 0.7 eV, below which a response of third order depends strongly on the gap, and may not be converged. So the lines' areas are unsettled, and nothing that rests on them counts as a value.", "By the unsettled areas, the line of largest area, at 190 cm⁻¹ and of symmetry A1, has an efficiency of 5818 × 10⁻⁹ per cm and steradian, and 39% of the area of all the transverse lines. Together, they have 14813 × 10⁻⁹ per cm and steradian.", "The line at 201 cm⁻¹ is 73% as strong as the strongest, so the calculation's error could make them change places.", "A spectrum might not resolve the strongest and the line at 191.2 cm⁻¹. As one line, they would have an efficiency of 8961 × 10⁻⁹ per cm and steradian, but only vibrations that symmetry makes equal count as one line here.", "In the vibration at 190 cm⁻¹, with the largest move of an atom taken as 0.1 Å, the first-order changes of length include +0.02 Å for Cu–Se (2.40 Å long), +0.05 Å for Al–Se (2.42 Å long) and −0.10 Å for Ga–Se (2.44 Å long).", "With a least direct gap of only 0.62 eV in r²SCAN, the Raman strengths are rough, and in our test a gap of 1.2 eV gave ZnO the wrong strongest line. They grow fast as a gap narrows, so any error in the gap shows in them, and a laser of 2.33 eV that is near the real gap, or above it, gives other strengths, by resonance.", "Polar modes are given at their transverse frequencies, with only the Raman area that is scattered within about 15 cm⁻¹ of those. Their longitudinal and oblique waves scatter at other frequencies, up to 376 cm⁻¹, and are left out of the lines, the total and the shares.", "The remaining notes are on the crystal's structure and ground state.", "Another structure of this formula, one from the Materials Project in space group I-4, lies 12 meV per atom below the crystal."]}, "run_times": {"this_property": ["r²SCAN DFPT Γ-point phonons, permittivity and Born charges with their ground state (8 atoms, 245 k-points, further k-points of its own for the field's response): 2.5 min on 16 vCPUs (Intel Xeon).", "r²SCAN DFPT Raman tensors and χ⁽²⁾ with their ground state (8 atoms, 4×4×4 k-mesh, 8×8×8 k-mesh for the density and further k-points of its own for the field's response): 7.8 min on 16 vCPUs (AMD EPYC).", "Together these used 2.8 vCPU-hours."]}}